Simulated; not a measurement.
{"formula": "Ag2FeTeO6", "space_group": "P2_1/c", "property": "plasma frequency and Fermi velocity", "method": {"name": "r²SCAN+U (U = 2.5 eV on Fe)", "program": "The DFT code and BoltzTraP2 26.3.1", "known_error": "In our tests on 28 metals, its plasma frequencies missed the measured ones by 13% in the median and were mostly too high, most of all in the magnets Fe and FeSn, at 1.7 and 2.6 times the measured."}, "notes": ["BoltzTraP2 interpolated the bands from 1190 irreducible k-points. The sums over the Fermi surface are at 300 K, without spin–orbit coupling, averaged over magnetic domains. The plasma frequency is Drude's, unscreened. All electrons are taken to have one mean free path λ, which isn't calculated. Correlations that make electrons heavier are left out.", "These figures depend on the U, and this method can leave a real Mott insulator metallic.", "These are the figures of the magnetic order that is given, and can change much with that order.", "The remaining notes are on the crystal's structure and ground state.", "r²SCAN+U can choose the wrong magnetic order, or give one to a crystal that really has none."], "caution": "Some of these results are doubtful; see the notes after them.", "structure": {"cell": {"a": 5.475, "b": 5.462, "c": 9.401, "beta": 125.55}, "sites": [["Ag", "4e", 0.2514, 0.0075, 0.7496], ["Fe", "2a", 0, 0, 0], ["Te", "2d", 0.5, 0, 0.5], ["O", "4e", 0.1696, 0.1728, 0.4801], ["O", "4e", 0.2972, 0.0148, 0.253], ["O", "4e", 0.3086, 0.6889, 0.4801]], "relaxed_in": "r²SCAN+U (U = 2.5 eV on Fe)", "starting_structure": "a calculated one from the Alexandria database"}, "values": {"plasma_frequency_eV": 0.89, "rms_fermi_velocity_1e5_m_per_s": 1.63, "resistivity_times_mean_free_path_1e-16_ohm_m2": 108, "lowest_plasma_frequency_eV": 0.4, "highest_plasma_frequency_eV": 1.42, "resistivity_times_mean_free_path_along_best_axis_1e-16_ohm_m2": 45.6, "resistivity_times_mean_free_path_along_worst_axis_1e-16_ohm_m2": 390, "spin_polarisation_of_current_percent": -100}, "ground_state": {"method": "r²SCAN+U", "program": "dft", "energy_above_hull_meV_per_atom": 77, "magnetic_order": "ferrimagnetic"}, "notes_on_the_results": {"notes": ["The plasma frequency is 1.42 eV normal to the ab plane, 0.46 along a and 0.40 along b, with a root mean square of 0.89.", "The resistivity times λ is 45.6 × 10⁻¹⁶ Ω m² normal to the ab plane, 302 along a and 390 along b, with a harmonic mean of 108.", "The mean plasma frequency is 0.00 eV for the majority spin and 0.89 eV for the minority spin, which add in squares. In these sums the two spins have 0.00 and 0.13 states per eV and atom. With one relaxation time, the current's spin polarisation is 100%, in favour of the minority spin.", "In this method it has few carriers, whose number rests on a slight overlap of the bands, so these figures are only rough.", "The remaining notes are on the crystal's structure and ground state.", "In its magnetic order, a distortion strains the crystal by up to 0.2% and shifts atoms by up to 0.03 Å, which is averaged out in the structure that is given.", "The crystal comes out as a metal with its U, which suits insulators: a U favours moments, and an order of charges or orbitals that would open a gap can be missed."]}, "run_times": {"this_property": ["r²SCAN+U single point with band energies, 8 runs (20 atoms, 392 k-points, spin-polarised): from 69 s (bands at 218 k-points) to 91 s (bands at 320 k-points) on 16 vCPUs (AMD EPYC), summing to 11 min.", "BoltzTraP2, band interpolation and Boltzmann transport, 3 runs (20 atoms, 10 bands): from 4 s (436 irreducible k-points) to 9 s (1,190 irreducible k-points) on 4 vCPUs (AMD EPYC), summing to 18 s.", "Together these used 2.9 vCPU-hours."]}}